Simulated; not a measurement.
{"property": "formation energy and charge levels of a defect in a 2D semiconductor or insulator", "host": "monolayer MoSe₂ (2H)", "formula": "MoSe2", "defect": "Mn on a site of Mo beside O on a site of Se", "symbol": "Mn_Mo–O_Se", "series": ["Atoms on a site of Mo, beside O on a site of Se, in monolayer MoSe₂, with what is put in changing", "Monolayers with Mn on the site of a cation beside O on the site of an anion, with the host changing"], "method": "Plane-wave PAW DFT in our DFT code, on a free-standing monolayer that repeats only in its plane, with no symmetry and no vibrations. r²SCAN+rVV10 made 102 rough relaxations in a cell of 48 sites at one k-point, from different sites, remade bonds, random moves and net spins, and from the lowest neutral shapes among 120 relaxations in a learned potential. The search had no starts from the learned potential PET-MAD. In 3,051 other cases its starts gave a neutral form over 0.1 eV (4% of a typical gap) below the other first starts' in 1.0%, and such a form of another defect in 2.4%. That test covered only neutral states. r²SCAN+rVV10 relaxed the lowest few at each charge in the main cell of 108 sites at Γ, and HSE06, which has no dispersion here, relaxed the lowest few of those, and each charge's shape at the next. r²SCAN+rVV10 also tried HSE06's lowest. rev-vdW-DF2 relaxed only r²SCAN+rVV10's lowest, or failing that HSE06's. Each of these three functionals has its own lattice, which is held. Forces were brought under 0.025 eV/Å. The charges from −2 to +2 were tried. The screened hybrid is a single point on HSE06's structure. It is r²SCAN with a share of exact exchange that follows the sheet's calculated screening, from 6% at short range to 100% at long range. Spin–orbit coupling is only in the values that name it, which are single points with any moment along the normal. Each listed charge's lowest state in the main cell was tested by our DFT code's search for lower electronic states. A charged cell is corrected to a lone defect by our own form of the dielectric-slab correction (after Komsa and others, Phys. Rev. X 4, 031044), with r²SCAN+rVV10's static polarisabilities and the far atoms' potentials.", "lab_check_and_known_error": "This kind missed its lab check for levels, sites and ionisation energies, and passed it for the type of doping. The levels were measured by tunnelling in Mo and W dichalcogenides on substrates, while these sheets are free, and are themselves uncertain by 0.1 to 0.35 eV. With spin–orbit shifts added, HSE06's one-electron levels missed 21 measured depths by 0.30 eV on average (14% of the gap, against a mark of 10%), mostly by being shallower, and ordered 87% of clearly different pairs rightly. Its charge transition levels missed 12 by 0.29 eV (15%), the screened hybrid's by 0.27 (14%), and both ordered only 55% rightly. HSE06 had the measured type of doping in 24 of 26 cases, and the site, shape or spin in 10 of 14, some of them measured on thicker crystals, and two hosts' ionisation energies missed by 3% on average. Before doubtful measurements were set aside those were 25 of 29, 10 of 15 and, for three hosts, 6%. No formation energy was checked against a measurement. In r²SCAN+rVV10, and mostly in Mo and W dichalcogenides, a cell about twice as large moved formation energies and levels by 0.02 eV on average (under 1% of the mean energy or gap), though a shallow carrier's can move by 0.2. In that functional VASP repeated 49 formation energies to 0.02 eV on average (0.7% of their mean size), and 99 levels to under 0.01 eV (0.3% of the gap). In 59 cases from across this kind, a search with three times the starts found an HSE06 state that was over 0.1 eV lower (4% of a typical gap) at 10 of 195 charges, by up to 0.85 eV, though at none in a Mo or W dichalcogenide.", "definitions": "A defect counts as named while its guests stay near their sites and no other atom leaves its own by most of a bond. Other defects of the same atoms, such as swaps, weren't searched in full. Charge transition levels are thermodynamic, between the lowest shapes and spins found at each charge, and include the weakly screened energy of charging a sheet in vacuum. Of the band gaps, only the screened hybrid's and G₀W₀'s have that energy too, so a level just beyond another method's edge (a negative depth) can be inside a free sheet's gap. The screened hybrid's depths can be a few tenths of an eV too large, as its gap is mostly wider than G₀W₀'s and lacks spin–orbit coupling. A substrate or a dielectric would narrow the gap, and make donors and acceptors shallower. A carrier spreads over the cell if its mean weight on the outer half of the atoms is over 60% of that on all. A charge that is only such a carrier isn't counted, and a method that doesn't hold a charge has no value for its levels. A defect that is positive at mid-gap acts as a donor, and one that is negative as an acceptor, while a neutral one may still be a deep trap. There two charges are given where a level lies within 0.1 eV, and a neutral defect's spread carrier counts as given up. The screening length is 2π times the in-plane polarisability. One-electron levels are Kohn–Sham eigenvalues above that method's valence band, aligned by the far atoms with no charge correction. They're among the ten bands on either side of the last filled one, less those that spread over the cell. Without spin or spin–orbit coupling each holds two electrons. HSE06's solid reservoirs have r²SCAN+rVV10's cells, which are scaled to its own minimum unless they hold layers, chains or molecules. In a limit that is rich in one of the host's elements, the monolayer sets the other's, and no further compound is considered. A method in which the monolayer is unstable against its elements has no such limits. Heights count from the bent sheet, and nearest atoms are in Å from the defect's middle, with z along the normal. Moments are Hirshfeld's. A small v is a vacancy.", "notes": ["The functionals differ over magnetic metals, and HSE06 suits them least, so formation energies from metallic Mn are less sure, though the levels don't rest on that. In HSE06, r²SCAN+rVV10 and rev-vdW-DF2 that metal has 4.0, 2.8 and 0.5 μB, and a cohesion of 2.3, 3.3 and 4.0 eV an atom.", "Mn_Mo–O_Se(+1) has opposed moments in HSE06, which favours them, so it may be a broken-symmetry stand-in for the true spin state. Its largest moment is 3.2 μB there, and 2.4 in r²SCAN+rVV10.", "Mn_Mo–O_Se(+1) ended with other moments in rev-vdW-DF2 than it started with.", "Mn_Mo–O_Se(0) has opposed moments in HSE06, which favours them, so it may be a broken-symmetry stand-in for the true spin state. Its largest moment is 3.6 μB there, and 2.4 in r²SCAN+rVV10.", "Mn_Mo–O_Se(0) ended with other moments in rev-vdW-DF2 than it started with.", "Mn_Mo–O_Se(-1) has opposed moments in HSE06, which favours them, so it may be a broken-symmetry stand-in for the true spin state. Its largest moment is 3.8 μB there, and 2.5 in r²SCAN+rVV10.", "Mn_Mo–O_Se(-2) has opposed moments in HSE06, which favours them, so it may be a broken-symmetry stand-in for the true spin state. Its largest moment is 3.8 μB there, and 3.4 in r²SCAN+rVV10.", "Mn_Mo–O_Se(-2) ended with other moments in rev-vdW-DF2 than it started with.", "At the charge +2, r²SCAN+rVV10 didn't hold a further hole at the defect."], "host_values": {"lattice_constants_Å": {"HSE06": [3.281], "r²SCAN+rVV10": [3.304], "rev-vdW-DF2": [3.304]}, "bonds_in_HSE06_Å": {"Mo–Se": [2.51]}, "band_gap_eV": {"HSE06": 1.98, "screened hybrid": 2.44, "r²SCAN+rVV10": 1.57, "rev-vdW-DF2": 1.49, "r²SCAN+rVV10 with spin–orbit coupling": 1.46, "G₀W₀ from r²SCAN, on HSE06's structure": 2.18}, "valence_band_from_the_vacuum_eV": {"HSE06": -5.72, "screened hybrid": -5.99, "r²SCAN+rVV10": -5.58, "rev-vdW-DF2": -5.53, "r²SCAN+rVV10 with spin–orbit coupling": -5.48}, "static_screening_length_in_r²SCAN+rVV10_Å": 49.5, "carriers_trapped_by_the_perfect_sheet": {"about": "In the same cells and methods, the sheet with no defect was searched for a pair of holes or of electrons that traps itself, from joined atoms and broken bonds, and in HSE06 for a single carrier, from a few distortions. A positive depth means that they are lower trapped than in the band, and a negative one that the state is metastable. No barrier to trapping was calculated, and none of this was checked against a measurement.", "states": [{"carriers": "an electron", "structure_in_HSE06": "No bond is made or broken. The largest moment is 0.53 μB, on Mo.", "transition": "(0/-1)", "below_the_conduction_band_eV": {"HSE06": -0.29, "screened hybrid": -0.07}}]}, "formation_energy_eV_per_formula_unit": {"HSE06": -2.31, "r²SCAN+rVV10": -2.05, "rev-vdW-DF2": -1.85}}, "formation_energy_when_neutral_eV": {"from α-Mn, O₂ gas, bcc Mo and solid Se (P3_121)": {"HSE06": 0.99, "r²SCAN+rVV10": 0.13, "rev-vdW-DF2": 0.02}, "on the two limits": "They are lower bounds, since a guest's own compounds with the host's elements may form first, which can raise them by several eV.", "Mo-rich, with Mn from α-Mn and O from O₂ gas": {"HSE06": -0.17, "r²SCAN+rVV10": -0.9, "rev-vdW-DF2": -0.9}, "Se-rich, with Mn from α-Mn and O from O₂ gas": {"HSE06": -1.32, "r²SCAN+rVV10": -1.92, "rev-vdW-DF2": -1.83}}, "energy_to_part_it_into_its_two_neutral_defects_eV": {"HSE06": 0.15, "r²SCAN+rVV10": 0.0, "rev-vdW-DF2": -0.06}, "charge_with_the_Fermi_level_at_mid_gap": {"HSE06": "0", "screened hybrid": "0", "r²SCAN+rVV10": "0", "rev-vdW-DF2": "0"}, "charges_stable_within_the_gap": {"HSE06": [1, 0, -1], "screened hybrid": [1, 0, -1]}, "charge_transition_levels": [{"transition": "(+1/0)", "from_the_vacuum_eV": {"HSE06": -5.46, "screened hybrid": -5.32, "r²SCAN+rVV10": -5.37, "rev-vdW-DF2": -5.26, "r²SCAN+rVV10 with spin–orbit coupling": -5.36}, "above_the_valence_band_eV": {"HSE06": 0.26, "screened hybrid": 0.67, "r²SCAN+rVV10": 0.21, "rev-vdW-DF2": 0.27, "r²SCAN+rVV10 with spin–orbit coupling": 0.12}, "below_the_conduction_band_eV": {"HSE06": 1.71, "screened hybrid": 1.77, "r²SCAN+rVV10": 1.36, "rev-vdW-DF2": 1.22, "r²SCAN+rVV10 with spin–orbit coupling": 1.34}}, {"transition": "(0/-1)", "from_the_vacuum_eV": {"HSE06": -4.49, "screened hybrid": -4.44, "r²SCAN+rVV10": -4.39, "rev-vdW-DF2": -4.29, "r²SCAN+rVV10 with spin–orbit coupling": -4.38}, "above_the_valence_band_eV": {"HSE06": 1.24, "screened hybrid": 1.54, "r²SCAN+rVV10": 1.19, "rev-vdW-DF2": 1.25, "r²SCAN+rVV10 with spin–orbit coupling": 1.1}, "below_the_conduction_band_eV": {"HSE06": 0.74, "screened hybrid": 0.89, "r²SCAN+rVV10": 0.38, "rev-vdW-DF2": 0.25, "r²SCAN+rVV10 with spin–orbit coupling": 0.37}}, {"transition": "(-1/-2)", "from_the_vacuum_eV": {"HSE06": -3.49, "screened hybrid": -3.48, "r²SCAN+rVV10": -3.45, "rev-vdW-DF2": -3.28, "r²SCAN+rVV10 with spin–orbit coupling": -3.45}, "above_the_valence_band_eV": {"HSE06": 2.23, "screened hybrid": 2.5, "r²SCAN+rVV10": 2.13, "rev-vdW-DF2": 2.25, "r²SCAN+rVV10 with spin–orbit coupling": 2.03}, "below_the_conduction_band_eV": {"HSE06": -0.25, "screened hybrid": -0.07, "r²SCAN+rVV10": -0.56, "rev-vdW-DF2": -0.76, "r²SCAN+rVV10 with spin–orbit coupling": -0.57}, "notes_on_the_results": {"caution": ["In HSE06 and the screened hybrid the perfect sheet's own level for trapped electrons is deeper than this one or within 0.2 eV of it, so in this step the defect holds them little better, if at all."]}}], "agreement_of_the_methods": "HSE06, r²SCAN+rVV10 and rev-vdW-DF2 agree on the sign of the formation energy from the elements, and span 0.97 eV, or 98% of the largest. HSE06, screened hybrid, r²SCAN+rVV10 and rev-vdW-DF2 agree on its charge at mid-gap. From the vacuum, the 4 functionals' (+1/0) levels span 0.20 eV, or 10% of HSE06's gap. From the vacuum, the 4 functionals' (0/-1) levels span 0.20 eV, or 10% of HSE06's gap. From the vacuum, the 4 functionals' (-1/-2) levels span 0.21 eV, or 11% of HSE06's gap.", "states": [{"charge": 1, "method": "HSE06", "net_spin_μB": 0, "structure": "One Mn lies 0.06 Å along the normal and 0.22 Å sideways from a site of Mo, with 1 O at 1.97 Å, 5 Se at 2.47 and 2.51 (×4) Å and 4 Mo at 3.03 (×2) and 3.31 (×2) Å. One O lies 0.72 Å inwards from a site of Se, with 1 Mn at 1.97 Å and 2 Mo at 2.04 Å. The two sites are 2.52 Å apart. The Mn and the O are 1.98 Å apart.", "largest_moments_μB": ["Mn 3.24", "Mo -0.42", "Mo -0.42", "Mo -0.39", "Mo -0.39", "Mo -0.30", "Mo -0.30"], "Bader_charges_e": ["Mn +1.11", "O -1.11"], "one_electron_levels_in_the_gap_eV": {"HSE06": ["1.02: up, empty, 61% on Mo, 26% on Se, 8% on Mn, 5% on O", "1.20 (×2): up, empty, 65% on Se, 19% on Mn, 15% on Mo", "1.28: up, empty, 56% on Mo, 36% on Se, 7% on Mn", "1.34: up, empty, 57% on Mo, 29% on Se, 9% on Mn, 5% on O", "1.64: down, empty, 77% on Mo, 22% on Se"], "r²SCAN+rVV10 with spin–orbit coupling": ["0.54: empty", "0.73: empty", "0.83: empty", "0.97 (×2): empty", "1.24: empty"]}, "charge_correction_eV": 0.7, "nearest_atoms": ["Mn 0.00 -0.86 -0.12", "O 0.00 0.86 0.86", "Mo -1.54 1.75 -0.13", "Mo 1.54 1.76 -0.13", "Se -1.56 -1.95 1.53", "Se 1.56 -1.95 1.53", "Se 0.00 0.83 -1.92", "Se -1.61 -2.02 -1.65", "Se 1.61 -2.02 -1.65", "Se 3.18 0.83 1.58", "Se -3.18 0.83 1.58", "Se -1.60 3.60 1.58", "Se 1.60 3.60 1.58", "Mo 3.30 -1.06 -0.05", "Mo -3.30 -1.07 -0.05", "Mo 1.66 -3.96 -0.01", "Mo -1.66 -3.96 -0.01", "Mo 0.00 4.60 -0.07"], "next_states_found": [{"higher_by_eV": {"HSE06": 0.17}, "net_spin_μB": 2, "structure": "One Mn lies 0.06 Å along the normal and 0.31 Å sideways from a site of Mo, with 1 O at 1.95 Å, 5 Se at 2.45, 2.53 (×2) and 2.55 (×2) Å and 4 Mo at 2.98 (×2) and 3.31 (×2) Å. One O lies 0.71 Å inwards and 0.10 Å sideways from a site of Se, with 1 Mn at 1.95 Å and 2 Mo at 2.04 Å. The two sites are 2.51 Å apart. The Mn and the O are 1.95 Å apart. Its moments are opposed (a broken-symmetry state), so this isn't a true gap between multiplets."}, {"higher_by_eV": {"HSE06": 0.29}, "net_spin_μB": 2, "structure": "One Mn lies 0.08 Å along the normal and 0.06 Å sideways from a site of Mo, with 1 O at 2.36 Å, 5 Se at 2.45, 2.47, 2.49, 2.53 and 2.70 Å and 6 Mo at 3.25 (×2), 3.27, 3.31 (×2) and 3.36 Å. One O lies 0.70 Å inwards and 0.18 Å sideways from a site of Se, with 2 Mo at 1.94 and 2.01 Å and 1 Mn at 2.36 Å. The two sites are 2.51 Å apart. The Mn and the O are 2.36 Å apart. Its moments are opposed (a broken-symmetry state), so this isn't a true gap between multiplets."}]}, {"charge": 0, "method": "HSE06", "net_spin_μB": 1, "structure": "One Mn lies 0.06 Å along the normal from a site of Mo, with 1 O at 2.26 Å, 5 Se at 2.48 (×2), 2.50 (×2) and 2.68 Å and 6 Mo at 3.23 (×2), 3.30 (×2) and 3.32 (×2) Å. One O lies 0.70 Å inwards and 0.14 Å sideways from a site of Se, with 2 Mo at 1.99 Å and 1 Mn at 2.26 Å. The two sites are 2.52 Å apart. The Mn and the O are 2.25 Å apart.", "largest_moments_μB": ["Mn 3.65", "Mo -0.39", "Mo -0.39", "Mo -0.36", "Mo -0.36", "Mo -0.35", "Mo -0.35"], "Bader_charges_e": ["Mn +1.11", "O -1.12"], "one_electron_levels_in_the_gap_eV": {"HSE06": ["0.18: up, filled, 58% on Se, 22% on Mo, 13% on Mn, 8% on O", "1.23: up, empty, 57% on Mo, 36% on Se, 7% on Mn", "1.41: up, empty, 59% on Mo, 34% on Se, 6% on Mn", "1.55 (×2): up, empty, 47% on Se, 38% on Mo, 14% on Mn", "0.09: down, filled, 64% on Mo, 26% on Se, 5% on Mn, 5% on O", "1.72: down, empty, 78% on Mo, 21% on Se"], "r²SCAN+rVV10 with spin–orbit coupling": ["0.14: filled", "0.32: filled", "0.83: empty", "1.04: empty", "1.15 (×2): empty"]}, "nearest_atoms": ["Mn 0.00 -1.01 -0.12", "O 0.00 1.01 0.87", "Mo -1.52 1.84 -0.12", "Mo 1.52 1.84 -0.12", "Se 1.60 -1.91 1.57", "Se -1.60 -1.91 1.57", "Se 1.65 -1.99 -1.69", "Se -1.65 -1.99 -1.69", "Se 0.00 0.95 -1.94", "Se 3.16 0.89 1.58", "Se -3.16 0.89 1.58", "Se -1.60 3.68 1.59", "Se 1.60 3.68 1.59", "Mo 3.30 -1.02 -0.04", "Mo -3.30 -1.02 -0.04", "Mo 1.67 -3.89 -0.03", "Mo -1.67 -3.89 -0.03", "Mo 0.00 4.68 -0.06"], "next_states_found": [{"higher_by_eV": {"HSE06": 0.11}, "net_spin_μB": 1, "structure": "One Mn lies 0.08 Å along the normal and 0.28 Å sideways from a site of Mo, with 1 O at 1.99 Å, 5 Se at 2.45, 2.49 (×2) and 2.52 (×2) Å and 4 Mo at 3.01 (×2) and 3.29 (×2) Å. One O lies 0.71 Å inwards and 0.10 Å sideways from a site of Se, with 1 Mn at 1.99 Å and 2 Mo at 2.02 Å. The two sites are 2.52 Å apart. The Mn and the O are 1.99 Å apart. Its moments are opposed (a broken-symmetry state), so this isn't a true gap between multiplets."}, {"higher_by_eV": {"HSE06": 0.31}, "net_spin_μB": 3, "structure": "One Mn lies 0.05 Å along the normal and 0.14 Å sideways from a site of Mo, with 1 O at 2.30 Å, 5 Se at 2.46 (×2), 2.49, 2.51 and 2.76 Å and 6 Mo at 3.21 (×2), 3.23, 3.30, 3.37 and 3.46 Å. One O lies 0.73 Å inwards and 0.12 Å sideways from a site of Se, with 2 Mo at 1.98 and 2.00 Å and 1 Mn at 2.30 Å. The two sites are 2.52 Å apart. The Mn and the O are 2.29 Å apart. Its moments are opposed (a broken-symmetry state), so this isn't a true gap between multiplets."}]}, {"charge": -1, "method": "HSE06", "net_spin_μB": 2, "structure": "One Mn lies 0.12 Å sideways from a site of Mo, with 1 O at 2.16 Å, 5 Se at 2.50 (×4) and 2.75 Å and 6 Mo at 3.16 (×2), 3.28 (×2) and 3.44 (×2) Å. One O lies 0.73 Å inwards and 0.17 Å sideways from a site of Se, with 2 Mo at 1.99 Å and 1 Mn at 2.16 Å. The two sites are 2.51 Å apart. The Mn and the O are 2.15 Å apart.", "largest_moments_μB": ["Mn 3.76", "Mo -0.38", "Mo -0.38", "Mo -0.36", "Mo -0.36", "Se -0.13", "Se -0.13"], "Bader_charges_e": ["Mn +1.14", "O -1.13"], "one_electron_levels_in_the_gap_eV": {"HSE06": ["0.28: up, filled, 55% on Se, 23% on Mo, 15% on Mn, 7% on O", "0.61: up, filled, 52% on Mo, 41% on Se, 7% on Mn", "1.58: up, empty, 66% on Mo, 26% on Se", "1.62: up, empty, 56% on Mo, 36% on Se, 6% on Mn", "1.70: up, empty, 68% on Se, 22% on Mn, 10% on Mo", "0.12: down, filled, 68% on Mo, 27% on Se", "0.16: down, filled, 65% on Mo, 28% on Se", "0.33: down, filled, 62% on Mo, 29% on Se, 6% on Mn", "1.84: down, empty, 77% on Mo, 22% on Se"], "r²SCAN+rVV10 with spin–orbit coupling": ["0.09: filled", "0.25: filled", "0.43: filled", "0.73: filled", "1.13: empty", "1.34: empty", "1.37: empty"]}, "charge_correction_eV": 0.74, "nearest_atoms": ["Mn 0.00 -0.97 -0.09", "O 0.00 0.97 0.83", "Mo 1.52 1.80 -0.15", "Mo -1.52 1.79 -0.15", "Se -1.57 -2.00 1.57", "Se 1.56 -2.00 1.57", "Se 1.60 -2.06 -1.66", "Se -1.60 -2.06 -1.66", "Se 0.00 0.99 -2.01", "Se 3.13 0.81 1.56", "Se -3.14 0.81 1.55", "Se -1.60 3.62 1.57", "Se 1.60 3.62 1.57", "Mo -3.28 -1.12 -0.05", "Mo 3.28 -1.12 -0.05", "Mo 1.62 -4.01 -0.01", "Mo -1.62 -4.01 -0.01", "Mo 0.00 4.62 -0.08"], "next_states_found": [{"higher_by_eV": {"HSE06": 0.24}, "net_spin_μB": 2, "structure": "One Mn lies 0.07 Å along the normal and 0.29 Å sideways from a site of Mo, with 1 O at 1.96 Å, 5 Se at 2.44, 2.47, 2.50 (×2) and 2.52 Å and 4 Mo at 2.95, 3.05, 3.24 and 3.40 Å. One O lies 0.71 Å inwards and 0.07 Å sideways from a site of Se, with 1 Mn at 1.96 Å and 2 Mo at 2.02 and 2.05 Å. The two sites are 2.52 Å apart. The Mn and the O are 1.96 Å apart. Its moments are opposed (a broken-symmetry state), so this isn't a true gap between multiplets."}, {"higher_by_eV": {"HSE06": 0.33}, "net_spin_μB": 4, "structure": "One Mn lies 0.11 Å sideways from a site of Mo, with 1 O at 2.20 Å, 5 Se at 2.45 (×2), 2.51 (×2) and 2.85 Å and 6 Mo at 3.19 (×2), 3.32, 3.34, 3.37 and 3.44 Å. One O lies 0.77 Å inwards and 0.14 Å sideways from a site of Se, with 2 Mo at 1.98 and 2.00 Å and 1 Mn at 2.20 Å. The two sites are 2.52 Å apart. The Mn and the O are 2.20 Å apart. Its moments are opposed (a broken-symmetry state), so this isn't a true gap between multiplets."}]}, {"charge": -2, "method": "HSE06", "net_spin_μB": 3, "structure": "One Mn lies 0.11 Å sideways from a site of Mo, with 1 O at 2.15 Å, 5 Se at 2.48 (×2), 2.50 (×2) and 2.76 Å and 6 Mo at 3.13, 3.24 (×2), 3.39, 3.41 and 3.43 Å. One O lies 0.74 Å inwards and 0.15 Å sideways from a site of Se, with 2 Mo at 1.97 and 2.02 Å and 1 Mn at 2.15 Å. The two sites are 2.52 Å apart. The Mn and the O are 2.14 Å apart.", "largest_moments_μB": ["Mn 3.79", "Mo 0.41", "Mo -0.37", "Mo -0.35", "Mo -0.35", "Mo 0.33", "Mo -0.26"], "Bader_charges_e": ["Mn +1.17", "O -1.14"], "one_electron_levels_in_the_gap_eV": {"HSE06": ["0.42: up, filled, 52% on Se, 25% on Mo, 15% on Mn, 7% on O", "0.70: up, filled, 48% on Mo, 45% on Se, 7% on Mn", "0.91: up, filled, 60% on Mo, 33% on Se, 5% on Mn", "1.74: up, empty, 59% on Mo, 33% on Se, 6% on Mn", "1.88: up, empty, 66% on Se, 23% on Mn, 10% on Mo", "0.23: down, filled, 64% on Mo, 29% on Se, 5% on Mn", "0.38: down, filled, 63% on Mo, 32% on Se, 5% on Mn", "0.61: down, filled, 61% on Mo, 28% on Se, 6% on Mn"], "r²SCAN+rVV10 with spin–orbit coupling": ["0.16: filled", "0.32: filled", "0.55: filled", "0.67: filled", "0.80: filled", "0.91: filled", "1.26: empty"]}, "charge_correction_eV": 2.93, "nearest_atoms": ["Mn 0.04 -0.97 -0.08", "O -0.04 0.97 0.82", "Mo 1.45 1.82 -0.15", "Mo -1.59 1.82 -0.16", "Se -1.59 -1.93 1.56", "Se 1.57 -2.00 1.58", "Se -1.62 -2.00 -1.65", "Se 1.61 -2.06 -1.66", "Se -0.05 1.00 -2.01", "Se 3.09 0.83 1.55", "Se -3.19 0.86 1.56", "Se 1.56 3.64 1.58", "Se -1.64 3.64 1.57", "Mo 3.27 -1.11 -0.04", "Mo -1.67 -3.96 -0.01", "Mo -3.35 -1.05 -0.05", "Mo 1.64 -3.99 -0.01", "Mo -0.03 4.65 -0.08"], "next_states_found": [{"higher_by_eV": {"HSE06": 0.25}, "net_spin_μB": 3, "structure": "One Mn lies 0.08 Å along the normal and 0.21 Å sideways from a site of Mo, with 1 O at 1.98 Å, 5 Se at 2.45, 2.48 (×2) and 2.52 (×2) Å and 4 Mo at 3.05 (×2) and 3.34 (×2) Å. One O lies 0.73 Å inwards from a site of Se, with 1 Mn at 1.98 Å and 2 Mo at 2.04 Å. The two sites are 2.51 Å apart. The Mn and the O are 1.98 Å apart."}, {"higher_by_eV": {"HSE06": 0.26}, "net_spin_μB": 5, "structure": "One Mn lies 0.11 Å sideways from a site of Mo, with 1 O at 2.24 Å, 5 Se at 2.44 (×2), 2.50 (×2) and 2.89 Å and 6 Mo at 3.22, 3.25, 3.27, 3.34, 3.39 and 3.47 Å. One O lies 0.79 Å inwards and 0.12 Å sideways from a site of Se, with 2 Mo at 1.95 and 2.02 Å and 1 Mn at 2.24 Å. The two sites are 2.52 Å apart. The Mn and the O are 2.24 Å apart. Its moments are opposed (a broken-symmetry state), so this isn't a true gap between multiplets."}]}], "lowest_neutral_shapes_of_the_search": [{"method": "r²SCAN+rVV10, roughly, in the small cell", "above_the_lowest_eV": 0.0, "net_spin_μB": 1, "structure": "One Mn lies 0.08 Å along the normal and 0.28 Å sideways from a site of Mo, with 1 O at 1.97 Å, 5 Se at 2.43, 2.46 (×2) and 2.50 (×2) Å and 4 Mo at 3.00 (×2) and 3.30 (×2) Å. One O lies 0.70 Å inwards and 0.05 Å sideways from a site of Se, with 1 Mn at 1.97 Å and 2 Mo at 2.04 Å. The two sites are 2.53 Å apart. The Mn and the O are 1.97 Å apart."}, {"method": "r²SCAN+rVV10, roughly, in the small cell", "above_the_lowest_eV": 0.08, "net_spin_μB": 1, "structure": "One Mn lies 0.13 Å along the normal from a site of Mo, with 1 O at 2.36 Å, 5 Se at 2.42 (×2), 2.49 (×2) and 2.52 Å and 6 Mo at 3.25 (×2), 3.31 (×3) and 3.32 Å. One O lies 0.66 Å inwards and 0.14 Å sideways from a site of Se, with 2 Mo at 2.00 Å and 1 Mn at 2.36 Å. The two sites are 2.53 Å apart. The Mn and the O are 2.35 Å apart."}, {"method": "r²SCAN+rVV10, roughly, in the small cell", "above_the_lowest_eV": 0.77, "net_spin_μB": 5, "structure": "One Mn lies 0.14 Å along the normal and 0.42 Å sideways from a site of Mo, with 1 O at 1.96 Å, 5 Se at 2.42, 2.45 (×2), 2.66 and 2.98 Å and 3 Mo at 2.84, 3.05 and 3.18 Å. One O lies 0.76 Å inwards and 0.05 Å sideways from a site of Se, with 1 Mn at 1.96 Å and 2 Mo at 2.04 and 2.06 Å. The two sites are 2.53 Å apart. The Mn and the O are 1.96 Å apart."}, {"method": "r²SCAN+rVV10, roughly, in the small cell", "above_the_lowest_eV": 0.8, "net_spin_μB": 5, "structure": "One Mn lies 0.18 Å along the normal and 0.32 Å sideways from a site of Mo, with 5 Se at 2.40 (×2), 2.45 (×2) and 2.67 Å and 4 Mo at 3.06 (×2) and 3.40 (×2) Å. One O lies 0.65 Å inwards and 0.22 Å sideways from a site of Se, with 2 Mo at 1.98 Å. The two sites are 2.53 Å apart. The Mn and the O are 2.72 Å apart."}], "run_times": ["r²SCAN+rVV10 single point in our DFT code (48 atoms): 16 s on 4 vCPUs (AMD EPYC).", "r²SCAN+rVV10 rough relaxations of the search, up to eight in turn, in our DFT code, 20 runs (48 atoms): 81 to 2,334 s each on 4 vCPUs (AMD EPYC 9755).", "relaxations with a learned potential, and not DFT (48 atoms): 3 s on one shared H100.", "r²SCAN+rVV10 single point in our DFT code, 6 runs (108 atoms): 47 to 297 s each on 16 vCPUs (AMD EPYC, AMD EPYC 9755).", "r²SCAN+rVV10 relaxation in our DFT code, 23 runs (108 atoms): 246 to 543 s each on 16 vCPUs (AMD EPYC 9755, Intel Xeon 6975P-C, Intel Xeon Platinum 8488C).", "HSE06 single point in our DFT code (108 atoms): 20 s on one H200.", "HSE06 relaxation in our DFT code, 22 runs (108 atoms): 21 to 67 s each on one H100.", "HSE06 search for a lower electronic state in our DFT code, 4 runs (108 atoms): 68 to 106 s each on one H100.", "r²SCAN+rVV10 search for a lower electronic state in our DFT code, 5 runs (108 atoms): 601 to 852 s each on 16 vCPUs (AMD EPYC 9755, Intel Xeon 6975P-C).", "screened hybrid single point in our DFT code (108 atoms): 43 s on one H200.", "screened hybrid single point with a search for a lower electronic state in our DFT code, 4 runs (108 atoms): 127 to 215 s each on one H100.", "rev-vdW-DF2 single point in our DFT code (108 atoms): 37 s on 16 vCPUs (AMD EPYC).", "rev-vdW-DF2 relaxation with a search for a lower electronic state in our DFT code, 4 runs (108 atoms): 492 to 650 s each on 16 vCPUs (AMD EPYC 9755, Intel Xeon 6975P-C).", "r²SCAN+rVV10 spin–orbit single point in our DFT code (108 atoms): 20 s on one H200.", "r²SCAN+rVV10 spin–orbit single point with a search for a lower electronic state in our DFT code, 4 runs (108 atoms): 49 to 65 s each on one H100."]}